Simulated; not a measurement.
{"formula": "C16H28Cl2Pt", "space_group": "P-1", "property": "band gap", "method": {"name": "HSE06, without phonons or spin–orbit coupling, but for the values that name the coupling", "program": "dft", "known_error": ""}, "notes": ["If this gap lies between the filled and the empty d levels of Pt, excitations within that shell can absorb light far below it.", "The change that spin–orbit coupling makes to the gap is from HSE06 made self-consistent with it.", "Coordinates of k are in the reciprocal axes of the conventional cell."], "values": {"band_gap_eV": 3.93, "gap_type": "indirect, but nearly direct", "valence_top_at": "zone-boundary point k = (0.5, 0.5, 0)", "conduction_bottom_at": "zone-boundary point k = (0, 0.5, 0.5)", "least_direct_gap_eV": 3.96, "least_direct_gap_at": "zone-boundary point k = (0.5, 0.5, 0)", "band_gap_with_spin_orbit_eV": 3.78, "gap_type_with_spin_orbit": "indirect", "least_direct_gap_with_spin_orbit_eV": 3.82}, "structure": {"cell": {"a": 5.65, "b": 7.347, "c": 9.827, "alpha": 82.97, "beta": 86.83, "gamma": 73.29}, "sites": [["Pt", "1a", 0, 0, 0], ["C", "2i", 0.0427, 0.4942, 0.7612], ["C", "2i", 0.0731, 0.3236, 0.169], ["C", "2i", 0.124, 0.7339, 0.8947], ["C", "2i", 0.1914, 0.9644, 0.6885], ["C", "2i", 0.2012, 0.6814, 0.5508], ["C", "2i", 0.245, 0.8608, 0.8292], ["C", "2i", 0.254, 0.5068, 0.66], ["C", "2i", 0.3168, 0.8389, 0.5756], ["H", "2i", -0.0068, 1.0157, 0.6713], ["H", "2i", 0.0012, 0.7429, 0.5381], ["H", "2i", 0.105, 0.5374, 0.2908], ["H", "2i", 0.1112, 0.3722, 0.8389], ["H", "2i", 0.1727, 0.2085, 0.2436], ["H", "2i", 0.2087, 0.35, 0.0909], ["H", "2i", 0.2186, 0.6362, 0.98], ["H", "2i", 0.2603, 0.09, 0.6806], ["H", "2i", 0.273, 0.6346, 0.4514], ["H", "2i", 0.3052, 0.376, 0.6092], ["H", "2i", 0.3116, 0.9341, 0.4801], ["H", "2i", 0.4178, 0.5011, 0.7169], ["H", "2i", 0.4211, 0.858, 0.8698], ["H", "2i", 0.5134, 0.7738, 0.5979], ["Cl", "2i", 0.3355, 0.8598, 0.1398]], "relaxed_in": "r²SCAN+rVV10", "starting_structure": "a measured one from the Crystallography Open Database"}, "ground_state": {"method": "r²SCAN+rVV10", "program": "dft", "energy_above_hull_meV_per_atom": 69, "band_gap_eV": 2.88, "band_gap_with_spin_orbit_eV": 2.74, "magnetic_order": "none"}, "notes_on_the_results": {"notes": ["The remaining notes are on the crystal's structure and ground state.", "Its volume ends 8% smaller than in the measured structure from which it began. The calculation leaves out thermal and zero-point expansion."]}, "run_times": {"this_property": ["HSE06 single point with band energies, 2 runs (47 atoms): 19 s (12 k-points, bands at 4 k-points) and 31 s (24 k-points, bands at 6 k-points) on 16 vCPUs (AMD EPYC).", "HSE06+SOC single point with band energies (47 atoms, 12 k-points, bands at 4 k-points): 96 s on 16 vCPUs (AMD EPYC).", "Together these used 39 vCPU-minutes."]}}